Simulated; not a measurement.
{"formula": "HfPd9Sb2", "space_group": "P4/mmm", "property": "plasma frequency and Fermi velocity", "method": {"name": "r²SCAN", "program": "The DFT code and BoltzTraP2 26.3.1", "known_error": "In our tests on 28 metals, its plasma frequencies missed the measured ones by 13% in the median and were mostly too high, most of all in the magnets Fe and FeSn, at 1.7 and 2.6 times the measured."}, "notes": ["BoltzTraP2 interpolated the bands from 693 irreducible k-points. The sums over the Fermi surface are at 300 K, without spin–orbit coupling. The plasma frequency is Drude's, unscreened. All electrons are taken to have one mean free path λ, which isn't calculated. Correlations that make electrons heavier are left out."], "values": {"plasma_frequency_eV": 3.06, "rms_fermi_velocity_1e5_m_per_s": 3.27, "resistivity_times_mean_free_path_1e-16_ohm_m2": 18.6, "lowest_plasma_frequency_eV": 1.92, "highest_plasma_frequency_eV": 3.49, "resistivity_times_mean_free_path_along_best_axis_1e-16_ohm_m2": 14.5, "resistivity_times_mean_free_path_along_worst_axis_1e-16_ohm_m2": 43.0}, "structure": {"cell": {"a": 4.012, "c": 12.008}, "sites": [["Hf", "1a", 0, 0, 0], ["Pd", "1c", 0.5, 0.5, 0], ["Pd", "2e", 0, 0.5, 0.5], ["Pd", "2h", 0.5, 0.5, 0.3323], ["Pd", "4i", 0, 0.5, 0.1623], ["Sb", "2g", 0, 0, 0.3345]], "relaxed_in": "r²SCAN", "starting_structure": "a calculated one from the Alexandria database"}, "ground_state": {"method": "r²SCAN", "program": "dft", "energy_above_hull_meV_per_atom": 46, "magnetic_order": "none"}, "notes_on_the_results": {"notes": ["The plasma frequency is 3.49 eV in the ab plane and 1.92 along c, with a root mean square of 3.06. On their own k-mesh, these sums have 0.54 states per eV and atom at the Fermi level.", "The resistivity times λ is 14.5 × 10⁻¹⁶ Ω m² in the ab plane and 43.0 along c, with a harmonic mean of 18.6."]}, "run_times": {"this_property": ["r²SCAN single point with band energies (12 atoms, 256 k-points, bands at 50 k-points): 36 s on 4 vCPUs (Intel Xeon).", "r²SCAN single point with band energies, 6 runs (12 atoms, 256 k-points): from 15 s (bands at 270 k-points) to 47 s (bands at 320 k-points) on 16 vCPUs, summing to 3.0 min.", "BoltzTraP2, band interpolation and Boltzmann transport, 4 runs (12 atoms, 6 bands): from 4 s (50 irreducible k-points) to 7 s (693 irreducible k-points) on 4 vCPUs (AMD EPYC), summing to 19 s.", "Together these used 52 vCPU-minutes."]}}